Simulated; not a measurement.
{"formula": "KLuFeS3", "space_group": "Cm", "property": "band gap", "method": {"name": "HSE06, without phonons or spin–orbit coupling", "program": "dft", "known_error": "In our tests on 44 magnetic insulators of 3d metals, HSE06 missed the measured gap, mostly an edge of absorption, by 0.7 eV on average, and was usually too wide."}, "notes": ["The least direct gap is taken within one spin.", "HSE06 can open a false gap in a magnetic chalcogenide, pnictide or intermetallic compound of V, Cr, Fe, Co or Ni that is really a metal, or make a real gap far too wide: in one of our tests three times the measured one.", "Coordinates of k are in the reciprocal axes of the conventional cell.", "The remaining notes are on the crystal's structure and ground state.", "r²SCAN's large moments can open a gap in a chalcogenide or pnictide of Fe, Co or Ni that is really a metal, as FeSe is, though a real gap may also be over twice as wide.", "r²SCAN can choose the wrong magnetic order, or give one to a crystal that really has none."], "structure": {"cell": {"a": 17.447, "b": 15.443, "c": 9.185, "beta": 107.98}, "sites": [["K", "2a", 0, 0, 0], ["K", "2a", 0.4988, 0, 0.9988], ["K", "4b", 0.0001, 0.2513, 0.9984], ["K", "4b", 0.2013, 0.3762, 0.4547], ["K", "4b", 0.2023, 0.1247, 0.4559], ["Lu", "2a", 0.2694, 0, 0.0803], ["Lu", "2a", 0.7681, 0, 0.0779], ["Lu", "4b", 0.2684, 0.2501, 0.0835], ["Lu", "4b", 0.4318, 0.1243, 0.3732], ["Lu", "4b", 0.4324, 0.3755, 0.3686], ["Fe", "2a", 0.0668, 0, 0.6359], ["Fe", "2a", 0.5635, 0, 0.6328], ["Fe", "4b", 0.0619, 0.2544, 0.6309], ["Fe", "4b", 0.1355, 0.3747, 0.8172], ["Fe", "4b", 0.1386, 0.1181, 0.8238], ["S", "2a", 0.0411, 0, 0.3749], ["S", "2a", 0.2059, 0, 0.7565], ["S", "2a", 0.3292, 0, 0.3818], ["S", "2a", 0.5402, 0, 0.3735], ["S", "2a", 0.7023, 0, 0.7632], ["S", "2a", 0.8306, 0, 0.3817], ["S", "4b", 0.0034, 0.1271, 0.6897], ["S", "4b", 0.0412, 0.2514, 0.3747], ["S", "4b", 0.1602, 0.3753, 0.0776], ["S", "4b", 0.1605, 0.1236, 0.081], ["S", "4b", 0.1977, 0.2463, 0.7639], ["S", "4b", 0.3299, 0.251, 0.3835], ["S", "4b", 0.3711, 0.1258, 0.0714], ["S", "4b", 0.3714, 0.3743, 0.069], ["S", "4b", 0.4964, 0.1236, 0.6921]], "relaxed_in": "r²SCAN", "starting_structure": "a calculated one from the Open Quantum Materials Database"}, "values": {"band_gap_eV": 1.85, "gap_type": "between opposite spins", "valence_top_at": "zone-boundary point k = (0.5, 0.5, −0.5)", "conduction_bottom_at": "Γ", "least_direct_gap_eV": 1.87, "least_direct_gap_at": "Γ"}, "ground_state": {"method": "r²SCAN", "program": "dft", "energy_above_hull_meV_per_atom": 17, "band_gap_eV": 0.18, "magnetic_order": "ferrimagnetic"}, "notes_on_the_results": {"notes": ["The valence top is in the majority spin, and the conduction bottom in the other.", "HSE06 was started in more than one way, since it can stay in whichever state of an open shell it begins with.", "The run that is given began from a filling of the orbitals that a search in PBEsol+U had found, with a U on the d or f orbitals in its semilocal first stage alone.", "It ends 2.8 meV per atom below the state that HSE06 reaches from r²SCAN's moments alone, on the same structure.", "The remaining notes are on the crystal's structure and ground state.", "The crystal's relaxation began in space group P2_1/m with 12 atoms in the primitive cell, and didn't keep that symmetry.", "Against the structure on which the magnetic orders were first compared, the lowest one's relaxation shifts atoms by up to 0.13 Å."]}, "run_times": {"this_property": ["HSE06 single point with band energies (48 atoms, 4 k-points, bands at 1 k-point, spin-polarised): 83 s on 32 vCPUs (Intel Xeon).", "PBEsol+U single point (48 atoms, 3 k-points, spin-polarised): 3.0 min on 4 vCPUs (Intel Xeon).", "PBEsol+U single point (48 atoms, 3 k-points, spin-polarised): 24 s on 16 vCPUs (Intel Xeon).", "PBEsol+U search for the lowest filling of the orbitals (48 atoms, 3 k-points, spin-polarised, light settings): 5.8 min on 16 vCPUs (Intel Xeon).", "HSE06 single point with band energies (48 atoms, 4 k-points, bands at 1 k-point, spin-polarised): 35 min on 32 vCPUs (Intel Xeon).", "Together these used 21 vCPU-hours."]}}